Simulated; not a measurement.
{"formula": "Sc2ZrFeCu2Al3", "space_group": "Amm2", "property": "magnetic ground state among collinear orders", "method": {"name": "r²SCAN", "program": "dft", "known_error": "On metals of V to Ni other than oxides and halides in our tests, it told rightly whether a magnet has a net moment or is an antiferromagnet in 82 of 96, made strong magnets' net moments 14% too large on average, and gave moments to 13 of 22 that have no magnetic order. Its competing phases and elements may have used any of our builds. Put on one zero, their energies agreed within 0.13 meV per atom in nine of ten, but about one magnetic run in fifty ended in another state."}, "notes": ["The moments are spins alone, and a site's is that within a sphere whose radius is about 0.4 of its atom's shortest bond.", "r²SCAN puts the magnetic metals Cr, Fe and Co too low in energy beside many of their compounds, so one that has been made can seem unstable, most of all where that element is among its competing phases.", "Plain r²SCAN's moments in the antiferromagnetic metals that we tested were about right where the measured ones are large, but 1 to 2 μB too high where those are about 2 μB or less. Plain r²SCAN also gives moments, small or large, to many metals that have no magnetic order."], "caution": "Some of these results are doubtful; see the notes after them.", "values": {"magnetic_order": "antiferromagnetic", "kind_of_order_is_decided_in_this_method": true, "net_moment_μB_per_formula_unit": 0.0, "site_moments_μB": {"Sc": [0.1, -0.1, 0.03, -0.03], "Zr": [0.19, -0.19], "Fe": [2.2, -2.2]}, "list_of_orders": [{"order": "the ground state's order (spins opposed in all of the Fe–Fe pairs at 4.11 Å, all at 6.37 Å and half at 6.53 Å)", "energy_meV_per_magnetic_atom": -67}, {"order": "spins opposed in all of the Fe–Fe pairs at 4.11 Å, none at 6.37 Å and all at 6.53 Å", "energy_meV_per_magnetic_atom": -65}, {"order": "spins opposed in all of the Fe–Fe pairs at 4.11 Å, half at 6.37 Å and 3/4 at 6.53 Å", "energy_meV_per_magnetic_atom": -63}, {"order": "spins opposed in all of the Fe–Fe pairs at 4.11 Å, half at 6.37 Å and 1/4 at 6.53 Å", "energy_meV_per_magnetic_atom": -59}, {"order": "parallel spins", "energy_meV_per_magnetic_atom": 0}]}, "structure": {"cell": {"a": 4.111, "b": 11.376, "c": 6.386}, "sites": [["Sc", "4d", 0, 0.2108, 0], ["Zr", "2a", 0, 0, 0.3813], ["Fe", "2a", 0, 0, 0.8059], ["Cu", "4e", 0.5, 0.1668, 0.2937], ["Al", "2b", 0.5, 0, 0.0403], ["Al", "4e", 0.5, 0.1194, 0.6745]], "relaxed_in": "r²SCAN", "starting_structure": "a calculated one from the Open Quantum Materials Database"}, "ground_state": {"method": "r²SCAN", "program": "dft", "energy_above_hull_meV_per_atom": 76}, "notes_on_the_results": {"notes": ["By their coarse meshes of k-points, the list's energies can be several meV off.", "Spins are opposed in all of the Fe–Fe pairs at 4.11 Å. The spins form alternating (111) layers, 3.3 Å apart.", "This is the lowest state found from 14 collinear starts. The list's distances and energies, per Fe, are from rougher runs with fewer k-points, on the structure relaxed from parallel spins. With the two compared states relaxed and with the full k-points, this state lies 68 meV per Fe below parallel spins. The list leaves out further states, from −54 up."]}}